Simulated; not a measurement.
{"formula": "BaHfTe3", "space_group": "Pnma", "property": "electric field gradients and quadrupole couplings", "method": {"name": "r²SCAN+rVV10", "program": "dft", "known_error": "In our tests on 74 crystals, 83 quadrupole couplings of various elements lay typically 10% from the measured ones, and within 25% four times in five, though small ones can be far off."}, "notes": ["The gradients are for atoms at rest. Vzz is the tensor's principal value of largest size. A coupling is the size of eQVzz/h, for the isotope's tabulated quadrupole moment Q (Stone, IAEA, INDC(NDS)-0833, 2021). A site's number counts its element's sites in the structure's order.", "Spin–orbit coupling is left out, which can move the gradients at and beside Hf and Te. In our tests it moved some heavy elements' by next to nothing, and Bi's in Bi₂Se₃ by over half.", "The remaining notes are on the crystal's structure and ground state.", "The ground state's band edges weren't searched for again with spin–orbit coupling, so its gap with that may be too wide. The ground state's two gaps alone don't show whether spin–orbit coupling has inverted the bands."], "caution": "Some of these results are doubtful; see the notes after them.", "structure": {"cell": {"a": 9.7, "b": 4.279, "c": 16.023}, "sites": [["Ba", "4c", 0.0666, 0.25, 0.1743], ["Hf", "4c", 0.3377, 0.25, 0.9425], ["Te", "4c", 0.2129, 0.25, 0.7855], ["Te", "4c", 0.3356, 0.25, 0.5053], ["Te", "4c", 0.4726, 0.25, 0.1069]], "relaxed_in": "r²SCAN+rVV10", "starting_structure": "a calculated one from the Alexandria database"}, "values": {"sites": {"Ba": {"Vzz_1e21_V_per_m2": -2.54, "asymmetry": 0.62, "Vzz_axis": "at 38° to its shortest bond (to Te)", "isotope": "137Ba", "quadrupole_coupling_size_MHz": 14.5, "highest_NQR_line_MHz": 7.69}, "Hf": {"Vzz_1e21_V_per_m2": -8.21, "asymmetry": 0.06, "isotope": "177Hf", "quadrupole_coupling_size_MHz": 669, "highest_NQR_line_MHz": 143}, "Te1": {"Vzz_1e21_V_per_m2": -6.0, "asymmetry": 0.74}, "Te2": {"Vzz_1e21_V_per_m2": -9.6, "asymmetry": 0.89}, "Te3": {"Vzz_1e21_V_per_m2": 4.94, "asymmetry": 0.54}}}, "ground_state": {"method": "r²SCAN+rVV10", "program": "dft", "energy_above_hull_meV_per_atom": 0, "magnetic_order": "none"}, "notes_on_the_results": {"notes": ["Where the asymmetry is near 1, Vzz's sign and axis say little.", "The remaining notes are on the crystal's structure and ground state.", "In r²SCAN+rVV10, a gap as narrow as this crystal's is often half the real one, or less."]}, "run_times": {"this_property": ["r²SCAN+rVV10 single point with electric field gradients (20 atoms, 60 k-points): 18 s on 16 vCPUs (AMD EPYC)."]}}